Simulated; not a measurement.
{"series": "Scattering at the faces of NiAl (CsCl type), with about 8 F atoms on each nm², laid at random and annealed", "what_changes": "the face", "about": "These values are gathered from the members' own records, and the series may have further members that aren't given here. A pair of members is compared in the methods that have both. The methods disagree on it if two put it in opposite orders, each by more than any stated margin, and it's otherwise too close to tell if one is within that margin. Signs are counted likewise. A percentage is null where the mean size is within the margin. Agreement between methods doesn't show that they're right.", "quantities": [{"quantity": "drift_lost", "methods_and_checks": ["Plane-wave PAW DFT in the DFT code gave the probabilities with which the face reflects each Bloch state at the Fermi level of a half-infinite crystal into each other one. Boltzmann's equation then gave what that costs a current along the face, with the crystal's own band velocities and one mean free path for all states. Nothing is fitted. Structures were relaxed in r²SCAN (with rVV10 under a sheet), in cells about 1 nm wide, but for steps and ordered layers. A learned potential first relaxed any defects and roughness, and annealed or melted any cover that was laid at random, which may have ordered. All methods share those structures. Faces and their endings were chosen by their geometry, and not by their energies. drift_lost is 0 for a face that keeps every electron's velocity along it, and 1 for a diffuse one, and it passes 1 where electrons are turned back. One minus it is the specularity that gives a thick film the same resistivity under Fuchs' boundary condition on this crystal's own Fermi surface. That isn't the one that the free-electron formula would fit, nor the share that keeps its wavevector. The added resistivity times the thickness is for one such face on a film that is much thicker than the mean free path, and doesn't depend on that path. Both are means over the current's directions in the face, unless one is named. A point defect's cross-section is the rise in drift_lost over the flat bare face's, times the area for each defect. The atoms are frozen. Left out are roughness on scales beyond the cell, any conduction by surface states or by a covering layer itself, collisions while an electron lingers at the face, and a thin film's own quantised bands. This method missed its lab check. The main method differed from 14 measured rises in resistivity of thin single-crystal films, of 6 elemental metals, by a factor of 1.8 on average (all too low), with a guessed roughness or cover and the other face diffuse. In the one magnet it was over fourfold too low. It differed from 12 measured effects of covering or roughening a face by a factor of 2.0 on average, and on differences between one metal's covers did hardly better than predicting none. Nearly all of those measurements are from one laboratory. No compound has a firm check. Earlier calculations of scattering at faces missed too. For adsorbates in eight small cells, a cutoff of 570 eV, a thicker slab and a denser self-consistent mesh each moved drift_lost by at most 1.5%, four times the summed k-points by at most 3% (but one bare face's by 7%), and a deeper and finer relaxation by at most 6%. Cells 1.5 times as wide moved it by at most 3% for four rough faces and by +13% for an oxidised one, and raised four lone adsorbates' cross-sections by 0 to 23%. A smearing of 0.2 eV can itself change a face's reflections. Quantum wave packets, in tight-binding models fitted to DFT, were run on wide unrelaxed films 4 to 10 nm thick, with a lifetime of 15 fs. Their rise over the bulk's resistivity was the following multiple of this model's for the same finite film: 1.07 to 1.4 for rough Cu(111) and Cu(100), 1.4 to 1.6 for rough Rh(111), 1.6 to 2.4 for rough Mo(100), 0.8 to 0.9 for flat Cu(111), 1.2 to 1.3 for flat Rh(111), and 1.6 to 1.9 for flat Mo(100). On flat Cu(100) they gave a rise of 2 to 4%, where this model gives under 0.5%."], "members": [{"member": "NiAl(100), ending in Al", "r²SCAN": 0.538, "PBEsol": 0.524, "LAK": 0.552}, {"member": "NiAl(110)", "r²SCAN": 0.756, "PBEsol": 0.728, "LAK": 0.768}], "agreement": {"margin": 0.02, "all methods": {"on_each_member's_sign": {"agree": 2, "disagree": 0}, "on_each_pair's_order": {"agree": 1, "disagree": 0}}, "PBEsol against r²SCAN": {"on_each_member's_sign": {"agree": 2, "disagree": 0}, "on_each_pair's_order": {"agree": 1, "disagree": 0}, "mean_difference": -0.021, "mean_absolute_difference_as_percent_of_the_mean_size": 3.2, "mean_absolute_difference_in_changes_between_members_as_percent_of_their_mean_size": 6.4}, "LAK against r²SCAN": {"on_each_member's_sign": {"agree": 2, "disagree": 0}, "on_each_pair's_order": {"agree": 1, "disagree": 0}, "mean_difference": 0.013, "mean_absolute_difference_as_percent_of_the_mean_size": 2.0, "mean_absolute_difference_in_changes_between_members_as_percent_of_their_mean_size": 0.9}}}, {"quantity": "one face's added resistivity times the film's thickness, in µΩ cm nm", "methods_and_checks": ["Plane-wave PAW DFT in the DFT code gave the probabilities with which the face reflects each Bloch state at the Fermi level of a half-infinite crystal into each other one. Boltzmann's equation then gave what that costs a current along the face, with the crystal's own band velocities and one mean free path for all states. Nothing is fitted. Structures were relaxed in r²SCAN (with rVV10 under a sheet), in cells about 1 nm wide, but for steps and ordered layers. A learned potential first relaxed any defects and roughness, and annealed or melted any cover that was laid at random, which may have ordered. All methods share those structures. Faces and their endings were chosen by their geometry, and not by their energies. drift_lost is 0 for a face that keeps every electron's velocity along it, and 1 for a diffuse one, and it passes 1 where electrons are turned back. One minus it is the specularity that gives a thick film the same resistivity under Fuchs' boundary condition on this crystal's own Fermi surface. That isn't the one that the free-electron formula would fit, nor the share that keeps its wavevector. The added resistivity times the thickness is for one such face on a film that is much thicker than the mean free path, and doesn't depend on that path. Both are means over the current's directions in the face, unless one is named. A point defect's cross-section is the rise in drift_lost over the flat bare face's, times the area for each defect. The atoms are frozen. Left out are roughness on scales beyond the cell, any conduction by surface states or by a covering layer itself, collisions while an electron lingers at the face, and a thin film's own quantised bands. This method missed its lab check. The main method differed from 14 measured rises in resistivity of thin single-crystal films, of 6 elemental metals, by a factor of 1.8 on average (all too low), with a guessed roughness or cover and the other face diffuse. In the one magnet it was over fourfold too low. It differed from 12 measured effects of covering or roughening a face by a factor of 2.0 on average, and on differences between one metal's covers did hardly better than predicting none. Nearly all of those measurements are from one laboratory. No compound has a firm check. Earlier calculations of scattering at faces missed too. For adsorbates in eight small cells, a cutoff of 570 eV, a thicker slab and a denser self-consistent mesh each moved drift_lost by at most 1.5%, four times the summed k-points by at most 3% (but one bare face's by 7%), and a deeper and finer relaxation by at most 6%. Cells 1.5 times as wide moved it by at most 3% for four rough faces and by +13% for an oxidised one, and raised four lone adsorbates' cross-sections by 0 to 23%. A smearing of 0.2 eV can itself change a face's reflections. Quantum wave packets, in tight-binding models fitted to DFT, were run on wide unrelaxed films 4 to 10 nm thick, with a lifetime of 15 fs. Their rise over the bulk's resistivity was the following multiple of this model's for the same finite film: 1.07 to 1.4 for rough Cu(111) and Cu(100), 1.4 to 1.6 for rough Rh(111), 1.6 to 2.4 for rough Mo(100), 0.8 to 0.9 for flat Cu(111), 1.2 to 1.3 for flat Rh(111), and 1.6 to 1.9 for flat Mo(100). On flat Cu(100) they gave a rise of 2 to 4%, where this model gives under 0.5%."], "members": [{"member": "NiAl(100), ending in Al", "r²SCAN": 6.12, "PBEsol": 6.01, "LAK": 6.23}, {"member": "NiAl(110)", "r²SCAN": 10.47, "PBEsol": 10.03, "LAK": 10.69}], "agreement": {"margin": 0.3, "all methods": {"on_each_member's_sign": {"agree": 2, "disagree": 0}, "on_each_pair's_order": {"agree": 1, "disagree": 0}}, "PBEsol against r²SCAN": {"on_each_member's_sign": {"agree": 2, "disagree": 0}, "on_each_pair's_order": {"agree": 1, "disagree": 0}, "mean_difference": -0.275, "mean_absolute_difference_as_percent_of_the_mean_size": 3.3, "mean_absolute_difference_in_changes_between_members_as_percent_of_their_mean_size": 7.6}, "LAK against r²SCAN": {"on_each_member's_sign": {"agree": 2, "disagree": 0}, "on_each_pair's_order": {"agree": 1, "disagree": 0}, "mean_difference": 0.165, "mean_absolute_difference_as_percent_of_the_mean_size": 2.0, "mean_absolute_difference_in_changes_between_members_as_percent_of_their_mean_size": 2.5}}}]}